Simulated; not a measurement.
{"formula": "GaPSeS3", "space_group": "P1", "property": "point defect", "of": {"defect": "N on Se's site"}, "method": {"name": "HSE06 supercell at one k-point, with the atoms held where r²SCAN left them after a search in PBEsol, and corrected for its size", "program": "VASP 6.6.1, with our DFT code for the band gap and the permittivities, and pydefect 0.10.1 for the correction", "known_error": "Only two deep acceptors' levels were checked, which were 0.06 and 0.13 eV deeper than measured; it binds localised holes less deeply than our study in r²SCAN, by up to 2 eV in the widest gaps."}, "notes": ["Charges from +1 to −1 were calculated, in a supercell of 48 atoms whose images lie 11.2 Å apart. There, at one mean-value k-point, away from Γ, VASP relaxed nine defect structures with PBEsol, and then, with r²SCAN, the best at each charge that the defect held. A relaxation stops, often at its first step in the second functional, once it is predicted to gain under 4 meV more in the first or 8 meV in the second, and that gain is counted. One that runs out of steps may have up to 50 meV left. The size correction (after Kumagai and Oba) uses a static permittivity of 7.6 to 9.2 by axis.", "Only the nearest neighbours are listed, so longer bonds may be left out.", "The remaining notes are on the crystal's structure and ground state.", "The gap in r²SCAN is typically 20 to 30% too narrow, by our tests."], "caution": "Some of these results are doubtful; see the notes after them.", "values": {"host_band_gap_eV": 3.14, "stable_charges": [1, 0, -1], "further_charges_may_be_stable": true, "transition_levels": [{"charges": "+1/0", "above_valence_band_eV": 0.12, "below_conduction_band_eV": 3.01}, {"charges": "0/-1", "above_valence_band_eV": 0.62, "below_conduction_band_eV": 2.52}]}, "structure": {"cell": {"a": 5.611, "b": 5.718, "c": 5.937, "alpha": 117.49, "beta": 118.06, "gamma": 90.1}, "sites": [["Ga", "1a", 0, 0, 0], ["P", "1a", 0.2567, 0.7616, 0.5057], ["Se", "1a", 0.8854, 0.4092, 0.2509], ["S", "1a", 0.1543, 0.0935, 0.7446], ["S", "1a", 0.3552, 0.8577, 0.2605], ["S", "1a", 0.5937, 0.6569, 0.7444]], "relaxed_in": "r²SCAN", "starting_structure": "a calculated one from the Open Quantum Materials Database"}, "ground_state": {"method": "r²SCAN", "program": "our DFT code", "energy_above_hull_meV_per_atom": 3, "magnetic_order": "none"}, "notes_on_the_results": {"notes": ["VASP then ran HSE06 on four of the defect's structures and on the perfect cell, with the atoms held. Those are the states that were stable in r²SCAN or might become so, and the hybrid hasn't tested any other charge. The valence-band top is the perfect cell's highest level, moved by r²SCAN's step from its k-point to the true top, and the gap of 3.1 eV is HSE06's by our DFT code.", "As the Fermi level rises through the gap, the defect's charge goes from +1 to 0, then −1. (+1/0) lies 0.12 eV above the valence-band top and 3.01 eV below the conduction-band bottom. (0/−1) lies 0.62 eV above the valence-band top and 2.52 eV below the conduction-band bottom.", "Counting from the valence-band top, the study from r²SCAN's energies, in the same gap, has (0/−1) at 0.83 eV. That study's energy at a charge of 0 isn't plain r²SCAN's, whose self-interaction tends to spread a carrier. The trapped hole's energy is taken from its orbital, as calculated in the same structure without that carrier.", "At a charge of −1, it has 1 P at 1.56 Å and 1 Ga at 1.85 Å, where Se had 1 P at 2.21 Å and 1 Ga at 2.41 Å, and lies 0.6 Å off the site. At a charge of 0, with one unpaired electron and 65% of the atoms' spin on one N, it has 1 P at 1.60 Å and 1 Ga at 1.91 Å, where Se had 1 P at 2.21 Å and 1 Ga at 2.41 Å, and lies 0.7 Å off the site. At a charge of +1, it has 1 P at 1.52 Å and 1 Ga at 1.88 Å, where Se had 1 P at 2.21 Å and 1 Ga at 2.41 Å, and lies 0.7 Å off the site, and 2 S atoms have moved 0.7 Å off their sites, and two S have formed a bond of 2.15 Å.", "With self-interaction taken out, the study in r²SCAN traps a hole 0.83 eV from the valence-band top, at a charge of 0. Methods can differ by half an eV or more on such a carrier, even on one structure.", "No starting structure put a second hole into the first one's distortion, so a state with two may lie lower than any here, which would deepen its level or add one.", "HSE06 often makes so wide a gap too narrow, by a few tenths of an eV or, in the widest, by over 2 eV, so levels may lie further from one edge or both than is given, and one just inside the true gap may be missed."]}, "run_times": {"this_property": ["Our DFT code, r²SCAN single point (6 atoms, 4×4×4 k-mesh): 14 s on 4 vCPUs (Intel Xeon).", "Our DFT code, HSE06 single point with band energies (6 atoms, 4×4×4 k-mesh, bands at 2 k-points): 35 s on 16 vCPUs (AMD EPYC).", "Our DFT code, r²SCAN single point with band energies (6 atoms, 5×5×5 k-mesh, bands at 4 k-points): 23 s on 4 vCPUs (Intel Xeon).", "Our DFT code, r²SCAN DFPT Γ-point phonons, permittivity and Born charges with their ground state (6 atoms, 120 k-points, further k-points of its own for the field's response): 30 s on 16 vCPUs (AMD EPYC).", "pydefect, finite-size charge corrections, 19 runs: 2 to 4 s each on 4 vCPUs, summing to 54 s.", "Its runs, timed or not, include those on the perfect crystal, and the semilocal search for the defect's structures."]}}